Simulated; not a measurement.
{"formula": "C20H28MnNa2O26", "space_group": "C2/m", "property": "electric field gradients and quadrupole couplings", "method": {"name": "r²SCAN+U+rVV10 (U = 1.7 eV on Mn)", "program": "dft", "known_error": "In our tests on 74 crystals, none a known magnet or with a U, 83 quadrupole couplings lay typically 10% from the measured ones, but small ones can be far off, and in four salts with nearly degenerate d orbitals Fe's Mössbauer splittings were mostly 1.6 to 3 times too large."}, "notes": ["The gradients are for atoms at rest. Vzz is the tensor's principal value of largest size. A coupling is the size of eQVzz/h, for the isotope's tabulated quadrupole moment Q (Stone, IAEA, INDC(NDS)-0833, 2021). A site's number counts its element's sites in the structure's order.", "The gradients are those of the magnetic state, whose order, uneven filling of the orbitals or slight distortion can give a site a gradient or an asymmetry that the structure's symmetry forbids. Where it makes a site's atoms differ, the largest is given. An NQR line leaves out the hyperfine field of that order, which would split it.", "Our tests had no ²H. Where water or a CH₃, NH₃ or NH₄ group turns, a measured coupling is an average, and can be far smaller.", "The remaining notes are on the crystal's structure and ground state.", "In our tests on oxides of divalent Mn or Ni, the gap in r²SCAN with a U was mostly too narrow, by up to 1.8 eV.", "r²SCAN+U+rVV10 can choose the wrong magnetic order, or give one to a crystal that really has none."], "caution": "Some of these results are doubtful; see the notes after them.", "values": {"sites": {"Na": {"Vzz_1e21_V_per_m2": 0.88, "asymmetry": 0.51, "Vzz_axis": "at 89° to its shortest bond (to O)", "isotope": "23Na", "quadrupole_coupling_size_MHz": 2.21, "highest_NQR_line_MHz": 1.15}, "Mn": {"Vzz_1e21_V_per_m2": -1.42, "asymmetry": 0.61, "isotope": "55Mn", "quadrupole_coupling_size_MHz": 11.3, "highest_NQR_line_MHz": 3.2}, "H1": {"Vzz_1e21_V_per_m2": 2.83, "asymmetry": 0.02, "isotope": "2H", "quadrupole_coupling_size_MHz": 0.196, "highest_NQR_line_MHz": 0.148}, "H2": {"Vzz_1e21_V_per_m2": 2.81, "asymmetry": 0.03, "isotope": "2H", "quadrupole_coupling_size_MHz": 0.194, "highest_NQR_line_MHz": 0.147}, "H3": {"Vzz_1e21_V_per_m2": 3.54, "asymmetry": 0.14, "isotope": "2H", "quadrupole_coupling_size_MHz": 0.244, "highest_NQR_line_MHz": 0.192}, "H4": {"Vzz_1e21_V_per_m2": 3.36, "asymmetry": 0.12, "isotope": "2H", "quadrupole_coupling_size_MHz": 0.232, "highest_NQR_line_MHz": 0.181}, "H5": {"Vzz_1e21_V_per_m2": 3.39, "asymmetry": 0.13, "isotope": "2H", "quadrupole_coupling_size_MHz": 0.234, "highest_NQR_line_MHz": 0.183}, "H6": {"Vzz_1e21_V_per_m2": 3.03, "asymmetry": 0.12, "isotope": "2H", "quadrupole_coupling_size_MHz": 0.209, "highest_NQR_line_MHz": 0.163}, "H7": {"Vzz_1e21_V_per_m2": 0.79, "asymmetry": 0.55, "isotope": "2H", "quadrupole_coupling_size_MHz": 0.055, "highest_NQR_line_MHz": 0.049}, "H8": {"Vzz_1e21_V_per_m2": 3.78, "asymmetry": 0.13, "isotope": "2H", "quadrupole_coupling_size_MHz": 0.261, "highest_NQR_line_MHz": 0.204}, "C1": {"Vzz_1e21_V_per_m2": 3.93, "asymmetry": 0.24}, "C2": {"Vzz_1e21_V_per_m2": 3.94, "asymmetry": 0.24}, "C3": {"Vzz_1e21_V_per_m2": 2.6, "asymmetry": 0.45}, "C4": {"Vzz_1e21_V_per_m2": 2.49, "asymmetry": 0.52}, "C5": {"Vzz_1e21_V_per_m2": 3.58, "asymmetry": 0.29}, "C6": {"Vzz_1e21_V_per_m2": 3.43, "asymmetry": 0.59}, "O1": {"Vzz_1e21_V_per_m2": -14.4, "asymmetry": 0.64, "isotope": "17O", "quadrupole_coupling_size_MHz": 8.89, "highest_NQR_line_MHz": 2.5}, "O2": {"Vzz_1e21_V_per_m2": -12.2, "asymmetry": 0.81, "isotope": "17O", "quadrupole_coupling_size_MHz": 7.57, "highest_NQR_line_MHz": 2.07}, "O3": {"Vzz_1e21_V_per_m2": -12.3, "asymmetry": 0.86, "isotope": "17O", "quadrupole_coupling_size_MHz": 7.63, "highest_NQR_line_MHz": 2.07}, "O4": {"Vzz_1e21_V_per_m2": -11.2, "asymmetry": 0.89, "isotope": "17O", "quadrupole_coupling_size_MHz": 6.91, "highest_NQR_line_MHz": 1.86}, "O5": {"Vzz_1e21_V_per_m2": -13.5, "asymmetry": 0.91, "isotope": "17O", "quadrupole_coupling_size_MHz": 8.35, "highest_NQR_line_MHz": 2.24}, "O6": {"Vzz_1e21_V_per_m2": -14.4, "asymmetry": 0.41, "isotope": "17O", "quadrupole_coupling_size_MHz": 8.88, "highest_NQR_line_MHz": 2.58}, "O7": {"Vzz_1e21_V_per_m2": -14.9, "asymmetry": 0.16, "isotope": "17O", "quadrupole_coupling_size_MHz": 9.22, "highest_NQR_line_MHz": 2.75}, "O8": {"Vzz_1e21_V_per_m2": 11.0, "asymmetry": 0.16, "isotope": "17O", "quadrupole_coupling_size_MHz": 6.81, "highest_NQR_line_MHz": 2.03}, "O9": {"Vzz_1e21_V_per_m2": 10.0, "asymmetry": 0.85, "isotope": "17O", "quadrupole_coupling_size_MHz": 6.21, "highest_NQR_line_MHz": 1.68}}}, "structure": {"cell": {"a": 7.016, "b": 20.212, "c": 10.334, "beta": 102.4}, "sites": [["Na", "4i", 0.3172, 0, 0.3289], ["Mn", "2a", 0, 0, 0], ["H", "4h", 0, 0.1254, 0.5], ["H", "4h", 0, 0.3663, 0.5], ["H", "8j", 0.09, 0.1342, 0.0592], ["H", "8j", 0.0876, 0.3718, 0.0609], ["H", "8j", 0.1027, 0.039, 0.7686], ["H", "8j", 0.1178, 0.461, 0.933], ["H", "8j", 0.2298, 0.2491, 0.1577], ["H", "8j", 0.2233, 0.4617, 0.401], ["C", "4h", 0, 0.1788, 0.5], ["C", "4h", 0, 0.3128, 0.5], ["C", "8j", 0.1001, 0.2108, 0.6136], ["C", "8j", 0.0997, 0.2808, 0.6137], ["C", "8j", 0.1986, 0.1643, 0.7227], ["C", "8j", 0.1971, 0.3283, 0.7211], ["O", "4g", 0, 0.1051, 0], ["O", "4g", 0, 0.4013, 0], ["O", "4i", 0.0349, 0, 0.7929], ["O", "4i", 0.3149, 0, 0.094], ["O", "4i", 0.3284, 0, 0.5611], ["O", "8j", 0.2018, 0.1042, 0.6972], ["O", "8j", 0.2031, 0.3874, 0.6968], ["O", "8j", 0.2271, 0.1947, 0.1614], ["O", "8j", 0.226, 0.3125, 0.163]], "relaxed_in": "r²SCAN+U+rVV10 (U = 1.7 eV on Mn)", "starting_structure": "a measured one from the Crystallography Open Database"}, "ground_state": {"method": "r²SCAN+U+rVV10", "program": "dft", "energy_above_hull_meV_per_atom": 91, "magnetic_order": "ferromagnetic", "kind_of_order_is_decided_in_this_method": false}, "notes_on_the_results": {"notes": ["Where the asymmetry is near 1, Vzz's sign and axis say little.", "The remaining notes are on the crystal's structure and ground state.", "Its volume ends 6% smaller than in the measured structure from which it began. The calculation leaves out thermal and zero-point expansion.", "The magnetic order is undecided, since the lowest states are too close to rank with confidence. The spins lie 7.0 Å or more apart and hardly couple, so they would be paramagnetic at all but the lowest temperatures."]}, "run_times": {"this_property": ["r²SCAN+U+rVV10 single point with electric field gradients (77 atoms, 80 k-points, spin-polarised): 2.9 min on 16 vCPUs (AMD EPYC)."]}}